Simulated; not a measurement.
{"formula": "SrCu", "space_group": "P6_3/mmc", "property": "shifts of the vibrations at Γ with pressure", "method": {"name": "harmonic modes at Γ, from force constants by displacements in r²SCAN+rVV10, in cells with 2% less and more volume, with the shape and atoms relaxed", "program": "The DFT code, with our own scripts for the modes and their slopes", "known_error": "In our only test on a metal, Sb, the slope was nearly twice the measured one, while in 14 insulators without moments, half of 62 measured slopes, all under 10 cm⁻¹ per GPa, were met within 0.4."}, "notes": ["A Grüneisen parameter is −d ln ν/d ln V, and a slope is that times the frequency over the bulk modulus, both at zero pressure and 0 K.", "Under 50 cm⁻¹ neither a Grüneisen parameter nor a slope counts as a value, since a small error in the forces can change them much.", "In our tests, two codes' Grüneisen parameters differed by up to 0.15 for lines above 170 cm⁻¹, and mostly by up to 0.4 for those from 90 to 150, and none under 90 was compared. For a line near 90 cm⁻¹ that pressure softens fast, they were −5.9 and −4.4.", "In our tests on 20 non-magnetic metals in r²SCAN, 1.5 times the k-points along each axis changed the highest line's Grüneisen parameter by 3% or less in 18, and by 10 and 14% in the other two.", "The k-points can move a metal's low modes far: in our tests a denser mesh raised one by half in one metal, and made a large imaginary one real in another."], "caution": "Some of these results are doubtful; see the notes after them.", "structure": {"cell": {"a": 4.275, "c": 15.474}, "sites": [["Sr", "4f", "1/3", "2/3", 0.6214], ["Cu", "2b", 0, 0, 0.25], ["Cu", "2c", "1/3", "2/3", 0.25]], "relaxed_in": "r²SCAN+rVV10", "starting_structure": "a calculated one from the Materials Project"}, "values": {"highest_mode_slope_cm-1_per_GPa": 11.3, "highest_mode_gruneisen_parameter": 1.58, "least_gruneisen_parameter_of_modes_from_50_cm-1": 0.1, "modes": [{"frequency_cm-1": 19, "symmetry": "E2g", "allowed_in": "Raman", "gruneisen_parameter": null, "slope_cm-1_per_GPa": null, "kinetic_energy_and_motion": "Sr 55%, Cu 45%"}, {"frequency_cm-1": 45, "symmetry": "B1g", "allowed_in": "neither Raman nor infrared", "gruneisen_parameter": null, "slope_cm-1_per_GPa": null, "kinetic_energy_and_motion": "Cu 51%, Sr 49%"}, {"frequency_cm-1": 66, "symmetry": "E2u", "allowed_in": "neither Raman nor infrared", "gruneisen_parameter": 0.8, "slope_cm-1_per_GPa": 2.1, "kinetic_energy_and_motion": "Sr 100%"}, {"frequency_cm-1": 71, "symmetry": "E1g", "allowed_in": "Raman", "gruneisen_parameter": 1.0, "slope_cm-1_per_GPa": 2.9, "kinetic_energy_and_motion": "Sr 100%"}, {"frequency_cm-1": 108, "symmetry": "B2u", "allowed_in": "neither Raman nor infrared", "gruneisen_parameter": 0.7, "slope_cm-1_per_GPa": 3.0, "kinetic_energy_and_motion": "Sr 100%"}, {"frequency_cm-1": 111, "symmetry": "E1u", "allowed_in": "infrared", "gruneisen_parameter": 0.7, "slope_cm-1_per_GPa": 2.9, "kinetic_energy_and_motion": "Cu 58%, Sr 42%"}, {"frequency_cm-1": 113, "symmetry": "E2g", "allowed_in": "Raman", "gruneisen_parameter": 0.7, "slope_cm-1_per_GPa": 3.2, "kinetic_energy_and_motion": "Cu 55%, Sr 45%"}, {"frequency_cm-1": 121, "symmetry": "A1g", "allowed_in": "Raman", "gruneisen_parameter": 1.4, "slope_cm-1_per_GPa": 6.5, "kinetic_energy_and_motion": "Sr 100%"}, {"frequency_cm-1": 123, "symmetry": "A2u", "allowed_in": "infrared", "gruneisen_parameter": 0.1, "slope_cm-1_per_GPa": 0.6, "kinetic_energy_and_motion": "Cu 100%"}, {"frequency_cm-1": 123, "symmetry": "B1g", "allowed_in": "neither Raman nor infrared", "gruneisen_parameter": 0.1, "slope_cm-1_per_GPa": 0.5, "kinetic_energy_and_motion": "Cu 100%"}, {"frequency_cm-1": 131, "symmetry": "A2u", "allowed_in": "infrared", "gruneisen_parameter": 0.7, "slope_cm-1_per_GPa": 3.6, "kinetic_energy_and_motion": "Cu 58%, Sr 42%"}, {"frequency_cm-1": 131, "symmetry": "B1g", "allowed_in": "neither Raman nor infrared", "gruneisen_parameter": 1.1, "slope_cm-1_per_GPa": 5.9, "kinetic_energy_and_motion": "Sr 51%, Cu 49%"}, {"frequency_cm-1": 180, "symmetry": "E2g", "allowed_in": "Raman", "gruneisen_parameter": 1.57, "slope_cm-1_per_GPa": 11.2, "kinetic_energy_and_motion": "Cu 100%"}, {"frequency_cm-1": 180, "symmetry": "E1u", "allowed_in": "infrared", "gruneisen_parameter": 1.58, "slope_cm-1_per_GPa": 11.3, "kinetic_energy_and_motion": "Cu 100%"}], "bulk_modulus_GPa": 25, "percent_change_of_axes_for_1_percent_of_volume": {"a": 0.24, "c": 0.53}}, "ground_state": {"method": "r²SCAN+rVV10", "program": "dft", "energy_above_hull_meV_per_atom": 0, "magnetic_order": "none"}, "notes_on_the_results": {"notes": ["If it's really a metal, free electrons largely hide the infrared lines.", "The lowest frequency is too near zero to tell whether the crystal would distort, since for such a vibration a real one under 20 cm⁻¹ can't be told from an imaginary one.", "A separate calculation of its harmonic spectrum, by frozen waves, found no imaginary mode at its own wavevectors.", "The remaining notes are on the crystal's structure and ground state.", "Only estimates put some other structures of this formula higher, so one may still be lower. They rest on stored DFT results in the DFT code's r²SCAN, shifted by a fit to the scale of the DFT code's r²SCAN+rVV10. Only the shift depends on structures that a learned potential relaxed."]}, "run_times": {"this_property": ["r²SCAN+rVV10 relaxation in a fixed cell, 5 runs (8 atoms, 576 k-points): from 9 s (1 step) to 16 s (3 steps) on 16 vCPUs (AMD EPYC), summing to 58 s.", "r²SCAN+rVV10 finite-difference Γ-point phonons with their ground state, 3 runs (8 atoms, 576 k-points): 3.5 to 4.0 min each on 16 vCPUs (AMD EPYC), summing to 11 min.", "Together these used 3.2 vCPU-hours."]}}